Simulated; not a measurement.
{"formula": "AgZnVO4", "space_group": "I-4", "property": "point defect", "of": {"defect": "Co on Zn's site"}, "method": {"name": "DD-RSH-CAM supercell at one k-point, with the atoms held where r²SCAN left them after a search in PBEsol, and corrected for its size", "program": "VASP 6.6.1, with our DFT code for the band gap and the permittivities, and pydefect 0.10.1 for the correction", "known_error": "Only four levels of V to Ni in semiconductors were checked, which were 0.5 eV from measured ones on average and up to 1.2."}, "notes": ["Charges from +3 to −1 were calculated, in a supercell of 56 atoms whose images lie 10.2 Å apart. There, at one mean-value k-point, away from Γ, VASP relaxed 25 defect structures with PBEsol, and then, with r²SCAN, the best at each charge that the defect held. A relaxation stops, often at its first step in the second functional, once it is predicted to gain under 4 meV more in the first or 8 meV in the second, and that gain is counted. One that runs out of steps may have up to 50 meV left. The size correction (after Kumagai and Oba) uses a static permittivity of 7.2 to 9.7 by axis.", "VASP then ran DD-RSH-CAM on six of the defect's structures and on the perfect cell, with the atoms held. Those are the states that were stable in r²SCAN or might become so, with any other spin that lay lowest in PBEsol but that neither of the two could hold, and the hybrid hasn't tested any other charge. The valence-band top is the perfect cell's highest level, moved by r²SCAN's step from its k-point to the true top, and the gap of 5.6 eV is DD-RSH-CAM's by our DFT code. DD-RSH-CAM's share of exact exchange falls from 100% at short range to 26% at long range, which is the inverse of the crystal's electronic permittivity, and is half way between at 0.4 Å. Where a band edge is made of d levels whose shell isn't full, DD-RSH-CAM's gap can be far too wide: by 1 to 3 eV in the monoxides from MnO to NiO (Liu et al., 2020, J. Phys.: Condens. Matter 32, 015502). In our tests it is 0.7 eV too wide in TiO₂, whose shell is empty, and in LiCoO₂, whose cobalt has no moment, it is 6.5 eV where HSE06 gives 4.2.", "Where Co has a partly filled d or f shell, its levels are less sure, since its structures and spins come from semilocal functionals, and a hybrid too can misplace such a shell.", "The remaining notes are on the crystal's structure and ground state.", "r²SCAN puts Cu's and Ag's filled d levels too high, so such a compound's gap is typically 0.8 to 1.5 eV too narrow, and can close."], "caution": "Some of these results are doubtful; see the notes after them.", "structure": {"cell": {"a": 5.113, "c": 8.162}, "sites": [["Ag", "2a", 0, 0, 0], ["Zn", "2b", 0, 0, 0.5], ["V", "2c", 0, 0.5, 0.25], ["O", "8g", 0.1582, 0.2746, 0.3704]], "relaxed_in": "r²SCAN", "starting_structure": "a calculated one from the Alexandria database"}, "values": {"host_band_gap_eV": 5.61, "stable_charges": [3, 1, 0, -1], "further_charges_may_be_stable": true, "transition_levels": [{"charges": "+3/+1", "above_valence_band_eV": 0.65, "below_conduction_band_eV": 4.96}, {"charges": "+1/0", "above_valence_band_eV": 1.67, "below_conduction_band_eV": 3.93}, {"charges": "0/-1", "above_valence_band_eV": 4.19, "below_conduction_band_eV": 1.42}]}, "ground_state": {"method": "r²SCAN", "program": "our DFT code", "energy_above_hull_meV_per_atom": 19, "magnetic_order": "none"}, "notes_on_the_results": {"notes": ["As the Fermi level rises through the gap, the defect's charge goes from +3 to +1, then 0, then −1. (+3/+1) lies 0.65 eV above the valence-band top and 4.96 eV below the conduction-band bottom. It takes more than one electron at once (negative U), and there the charge +2 lies 0.40 eV higher. (+1/0) lies 1.67 eV above the valence-band top and 3.93 eV below the conduction-band bottom. (0/−1) lies 4.19 eV above the valence-band top and 1.42 eV below the conduction-band bottom.", "Counting from the valence-band top, the study from r²SCAN's energies, in HSE06's gap of 3.8 eV, has (+2/+1) at 0.26 eV; (+1/0) at 1.26 eV. That puts (+2/+1) 3.50 eV and (+1/0) 2.51 eV below HSE06's conduction-band bottom.", "At a charge of +1, with four unpaired electrons and 85% of the atoms' spin on one Co, it has 4 O at 1.85 Å, where Zn had 4 O at 1.94 Å. At a charge of 0, with three unpaired electrons and 95% of the atoms' spin on one Co, it has 4 O at 1.91 Å, where Zn had 4 O at 1.94 Å. At a charge of +3, with four unpaired electrons and 53% of the atoms' spin on one Co, it has 4 O at 1.82 Å, where Zn had 4 O at 1.94 Å. At a charge of −1, with two unpaired electrons and 72% of the atoms' spin on one Co, it has 4 O at 1.91 Å, where Zn had 4 O at 1.94 Å.", "At a charge of −1, DD-RSH-CAM leaves a force of 3.1 eV/Å, net of any in the perfect cell, on an atom, so that state might gain up to some tenths of an eV by relaxing.", "No charge more positive than +3 was calculated, though it may reach one, so a level may be missing. Only the nearest neighbours are listed, so longer bonds may be left out.", "In the study in r²SCAN, the last hole at a charge of +3 is bound hardly more deeply, if at all, than one that traps itself in the perfect crystal, which gains 0.53 eV with its self-interaction avoided. So it may belong or pass to the host, and that charge may not be stable. In the study in r²SCAN, the last electron at a charge of −1 is bound hardly more deeply, if at all, than one that traps itself in the perfect crystal, which gains 0.17 eV with its self-interaction avoided. So it may belong or pass to the host, and that charge may not be stable."]}, "run_times": {"this_property": ["Our DFT code, r²SCAN DFPT permittivity and Born charges with their ground state (7 atoms, 128 k-points, further k-points of its own for the field's response): 15 s on 4 vCPUs (Intel Xeon).", "Our DFT code, RPA@r²SCAN dielectric matrix at one q-point with its ground state (7 atoms, 9 k-points, 958 empty bands, 150 eV screening cutoff): 13 s on 16 vCPUs (Intel Xeon).", "Our DFT code, DD-RSH-CAM single point (7 atoms, 5×5×5 k-mesh): 22 s on 16 vCPUs (Intel Xeon).", "Our DFT code, DD-RSH-CAM's screened stand-in single point with band energies, 2 runs (7 atoms, 5×5×5 k-mesh): 38 s (bands at 1 k-point) and 61 s (bands at 3 k-points) on 16 vCPUs (Intel Xeon).", "Our DFT code, r²SCAN single point (7 atoms, 5×5×5 k-mesh): 8 s on 4 vCPUs (Intel Xeon).", "Our DFT code, HSE06 single point with band energies (7 atoms, 5×5×5 k-mesh, bands at 3 k-points): 27 s on 16 vCPUs (AMD EPYC).", "Our DFT code, r²SCAN single point with band energies (7 atoms, 6×6×6 k-mesh, bands at 4 k-points): 11 s on 4 vCPUs (Intel Xeon).", "Our DFT code, r²SCAN DFPT Γ-point phonons, permittivity and Born charges with their ground state (7 atoms, 128 k-points, further k-points of its own for the field's response): 17 s on 16 vCPUs (AMD EPYC).", "pydefect, finite-size charge corrections, 31 runs: 1 to 4 s each on 4 vCPUs, summing to 70 s.", "Its runs, timed or not, include those on the perfect crystal, and the semilocal search for the defect's structures."]}}